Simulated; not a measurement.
{"material": "amorphous Ti₄₀Nb₁₁Bi₈Te₄₁ oxide", "nominal_atomic_percent": {"Bi": 2.65, "Nb": 3.65, "O": 66.83, "Te": 13.6, "Ti": 13.27}, "how_its_cells_were_made": "The learned potential PET-MAD-S 1.6 cooled 6 melts of about 98 atoms (starting temperature 3000 to 3500 K) at 66 to 76 K/ps, with its pressure corrected to DFT's, to 45% of their starting temperature, and then to 300 K in a few ps. VASP, in r²SCAN+rVV10 without spin, then relaxed each glass's atoms and volume at 0 K. Springs kept the hot anions from pairing. So fast a quench leaves more disorder than a real glass has, and the composition may really crystallise or unmix.", "cell": "Number 5 of 6. One cell's values scatter about the glass's.", "atoms_in_the_cell": {"Bi": 2, "Nb": 4, "O": 65, "Te": 13, "Ti": 13}, "structure": {"method": "A learned potential's quench, last relaxed in r²SCAN+rVV10 by our DFT code.", "cubic_cell_side_angstrom": 11.126, "positions_angstrom": {"Bi": [[7.2, 6.01, 2.93], [2.28, 10.16, 9.64]], "Nb": [[5.13, 5.52, 6.0], [10.76, 0.58, 0.28], [3.0, 6.09, 3.58], [7.77, 6.77, 6.58]], "O": [[8.57, 9.91, 3.15], [1.23, 2.15, 3.12], [4.11, 4.59, 7.38], [7.37, 8.41, 5.29], [0.33, 10.9, 2.36], [1.96, 6.87, 8.08], [6.73, 5.31, 7.32], [2.61, 5.01, 2.1], [10.12, 1.79, 1.64], [6.79, 7.13, 10.5], [3.47, 2.29, 9.37], [1.95, 10.84, 7.22], [3.06, 10.07, 2.88], [5.56, 10.53, 1.93], [6.21, 7.93, 2.64], [8.73, 6.56, 8.51], [0.51, 9.96, 11.02], [5.46, 7.29, 6.46], [9.29, 5.44, 6.07], [5.22, 5.07, 0.55], [5.38, 1.85, 0.37], [9.48, 7.86, 6.49], [6.98, 5.78, 5.0], [9.01, 7.08, 3.66], [2.9, 2.4, 6.7], [1.44, 1.02, 10.69], [9.99, 1.31, 9.93], [1.07, 4.87, 6.65], [1.09, 6.37, 4.14], [6.95, 3.54, 3.09], [8.76, 5.69, 0.25], [10.08, 2.93, 6.8], [8.14, 1.93, 8.14], [9.52, 4.19, 9.56], [3.64, 7.62, 2.83], [10.72, 5.52, 2.02], [2.54, 4.02, 4.44], [3.12, 6.41, 5.66], [0.39, 3.47, 0.19], [9.09, 10.63, 0.5], [9.85, 8.14, 1.42], [4.18, 6.75, 9.63], [2.25, 8.98, 5.13], [4.14, 10.49, 10.71], [4.27, 2.44, 3.11], [8.85, 10.39, 8.61], [0.7, 2.79, 8.68], [5.53, 3.43, 5.57], [2.99, 2.79, 0.8], [10.1, 8.22, 9.9], [10.91, 8.65, 4.2], [0.53, 6.21, 10.65], [5.13, 9.63, 4.77], [2.09, 8.09, 10.58], [9.5, 10.49, 5.67], [11.07, 9.39, 7.69], [0.82, 0.05, 4.91], [6.61, 10.95, 7.02], [5.56, 3.62, 9.37], [7.31, 8.42, 7.78], [4.25, 9.59, 7.17], [1.04, 8.16, 2.07], [2.74, 4.58, 10.14], [10.18, 3.5, 4.19], [4.76, 5.49, 4.05]], "Te": [[8.28, 9.24, 1.43], [10.69, 1.26, 3.4], [1.32, 6.77, 6.25], [7.82, 5.43, 9.74], [5.92, 2.38, 4.06], [1.48, 3.23, 5.78], [5.08, 6.93, 0.12], [4.55, 2.79, 7.84], [7.34, 0.34, 8.68], [11.1, 11.02, 6.71], [3.24, 10.45, 5.81], [8.9, 3.69, 5.53], [4.21, 0.49, 1.1]], "Ti": [[0.23, 8.12, 0.1], [10.55, 4.99, 0.32], [9.96, 2.71, 8.66], [4.85, 9.13, 3.06], [10.76, 7.09, 3.01], [9.13, 8.94, 4.78], [9.35, 8.6, 8.29], [2.63, 3.2, 2.56], [2.31, 6.36, 9.73], [1.35, 9.55, 3.32], [6.05, 9.15, 6.52], [1.72, 2.9, 10.18], [4.54, 3.45, 10.84]]}}, "density": {"method": "The volume that VASP's r²SCAN+rVV10 gave after the learned potential's quench.", "known_error": "It was 4% from the measured density (root mean square) in 45 oxide glasses and dense films.", "g_per_cm3": 4.96}, "thermal_conductivity": {"method": "Calculated by the harmonic theory of Allen and Feldman, in r²SCAN+rVV10 without spin, by our plane-wave PAW DFT code. That relaxed the cell's atoms again at its volume, to 0.003 eV/Å, and found its force constants by perturbation theory, at 500 eV and Γ. They were interpolated to 4×4×4 wavevectors, with the long-ranged forces of the Born charges. A mode's diffusivity sums its couplings to the others by the heat flux, and we gave that sum's delta function a Gaussian's standard deviation of 1.1 meV, which is four spacings of the lower half of the modes. The modes have Bose–Einstein statistics, and the structure is frozen at every temperature. Anharmonicity, the long free paths of sound waves, any electrons' heat and a film's interfaces are left out.", "known_error": "It usually reads low, and it failed its check on films. For about 55 bulk oxide glasses at room temperature, it gave a median 0.8 of the measured value, and 0.65 to 1.1 for eight in ten. About a quarter of those were measured as diffusivities, which we multiplied by our own heat capacities. For 19 oxide and nitride films the median was 0.8 too, but that range was 0.5 to 1.6, and it predicted the changes between one laboratory's films no better than assuming none. In–Zn and In–Ga–Zn oxides read 0.45 to 0.75, and no oxide of Hf or Zr could be checked. Other temperatures are nearly unchecked, and the cold values can be much lower still, as Si₃N₄'s was at 100 K.", "at_300_k_w_per_m_k": 0.645, "along_x_y_and_z_at_300_k_w_per_m_k": [0.642, 0.639, 0.654], "by_temperature_w_per_m_k": {"100 K": 0.311, "150 K": 0.434, "200 K": 0.526, "250 K": 0.595, "300 K": 0.645, "400 K": 0.71, "500 K": 0.747, "600 K": 0.769}}, "dielectric_response": {"method": "Perturbation theory in r²SCAN+rVV10 by our DFT code, on a shifted 2×2×2 mesh, with the ions' part from the harmonic modes at Γ. One soft mode can dominate that part in a cell.", "known_error": "These weren't themselves checked against measurements. In 356 oxide cells both constants were a median 2% above those of a method in VASP, whose static constant erred by about 25% against measured oxides. That one was 1.6 to 1.8 times too high for five of nine films with much La or Zr, and only 0.4 to 0.6 of the four highest measured constants, those of Nb₂O₅, SrTa₂O₆, LaLuO₃ and a bismuth borate.", "electronic_dielectric_constant": 4.87, "static_dielectric_constant": 22.1, "mean_born_charges_e": {"Bi": 4.34, "Nb": 5.83, "O": -2.4, "Te": 4.21, "Ti": 5.33}}, "run_times": ["r²SCAN+rVV10 relaxation, perturbation theory with a field and Allen–Feldman sums in our DFT code (97 atoms): 631 s on 16 vCPUs (AMD EPYC)."]}